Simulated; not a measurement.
{"formula": "La3Y2Sb3", "space_group": "P6_3/mcm", "property": "electric field gradients and quadrupole couplings", "method": {"name": "r²SCAN+rVV10", "program": "dft", "known_error": "In our tests on 74 crystals, none a known magnet or with a U, 83 quadrupole couplings lay typically 10% from the measured ones, but small ones can be far off, and in four salts with nearly degenerate d orbitals Fe's Mössbauer splittings were mostly 1.6 to 3 times too large."}, "notes": ["The gradients are for atoms at rest. Vzz is the tensor's principal value of largest size. A coupling is the size of eQVzz/h, for the isotope's tabulated quadrupole moment Q (Stone, IAEA, INDC(NDS)-0833, 2021).", "Spin–orbit coupling is left out, which can move the gradients at and beside Sb. In our tests it moved some heavy elements' by next to nothing, and Bi's in Bi₂Se₃ by over half."], "caution": "Some of these results are doubtful; see the notes after them.", "values": {"sites": {"La": {"Vzz_1e21_V_per_m2": -7.32, "asymmetry": 0.27, "isotope": "139La", "quadrupole_coupling_size_MHz": 36.5, "highest_NQR_line_MHz": 7.76}, "Y": {"Vzz_1e21_V_per_m2": 2.03, "asymmetry": 0.08}, "Sb": {"Vzz_1e21_V_per_m2": -7.64, "asymmetry": 0.47, "Vzz_axis": "at right angles to c (towards a neighbouring La)", "isotope": "121Sb", "quadrupole_coupling_size_MHz": 100, "highest_NQR_line_MHz": 28.9}}}, "structure": {"cell": {"a": 9.301, "c": 6.542}, "sites": [["La", "6g", 0.2507, 0, 0.25], ["Y", "4d", "1/3", "2/3", 0], ["Sb", "6g", 0.6068, 0, 0.25]], "relaxed_in": "r²SCAN+rVV10", "starting_structure": "a calculated one from the Alexandria database"}, "ground_state": {"method": "r²SCAN+rVV10", "program": "dft", "energy_above_hull_meV_per_atom": 33, "magnetic_order": "antiferromagnetic", "kind_of_order_is_decided_in_this_method": false}, "notes_on_the_results": {"notes": ["By Löwdin's projections, Sb's p orbital along the axis of Vzz holds 1.26 electrons, and the two across it 1.26 each on average. These counts move charge from anions to cations, so they compare only between sites with like neighbours, and to about 0.03 electron. In our tests an imbalance of under 0.2 electron followed the gradient poorly.", "At La and Y, a coarser mesh of k-points may change the gradient by up to a quarter, or by 0.04 × 10²¹ V/m² where it is small.", "The gradients are those of the magnetic state, whose order, uneven filling of the orbitals or slight distortion can give a site a gradient or an asymmetry that the structure's symmetry forbids. Where it makes a site's atoms differ, the largest is given. Vzz runs from −7.32 to −6.69 at La. An NQR line leaves out the hyperfine field of that order, which would split it.", "The remaining notes are on the crystal's structure and ground state.", "The magnetic order is undecided, since the lowest states are too close to rank with confidence. DFT often gives a metal weak moments that the real one lacks, so this one's may not be real."]}, "run_times": {"this_property": ["r²SCAN+rVV10 single point with electric field gradients, 2 runs (32 atoms, spin-polarised): 4.0 min (60 k-points) and 6.1 min (96 k-points) on 16 vCPUs (AMD EPYC).", "r²SCAN+rVV10 single point (32 atoms, 144 k-points, spin-polarised): 11 min on 16 vCPUs (AMD EPYC).", "Together these used 5.7 vCPU-hours."]}}